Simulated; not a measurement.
{"material": "amorphous SiO₂/largely crystalline HfO₂ with an oxide layer of 50% Pa and 50% Ta, at 3.6×10¹⁴ cations/cm²", "family": "thinner and thicker dipole layers between amorphous silica and largely crystalline hafnia", "design": {"dopant": "Ta", "codopant": "Pa", "share": 50, "cations": 4}, "added_cations_1e14_per_cm2": {"Pa": 1.81, "Ta": 1.81}, "method": "Learned potentials made this structure. NEP89 quenched the two films, and PET-MAD relaxed them, and then, with every mass set to 25 u, melted the middle of the stack at 5000 K, held it at 3200 K for 4.5 ps, cooled it to 1400 K in 9 ps and then to 100 K, and relaxed it. r²SCAN at 500 eV (PAW, Γ point, dipole correction) then relaxed it for up to 12 steps, towards 0.12 eV/Å. Atoms tagged 0 stayed where the potentials put them, and those tagged 2 moved as one body. The undoped stacks' and crystalline oxides' values were calculated beforehand in the DFT code, with the same PAW files. A threshold shift is the vacuum step of a blank, which is the same stack with a layer of HfO₂, less this stack's. The blank's layer has as many cations as this one. What HSE06 adds to the blank is taken from a blank with eight. No cell was tested for whether bonds still join the silica to the hafnia.", "check_against_measurements": "At this dose the method failed its check. With La, Al and Y, mean shifts from the blank were 0.165 V off, where predicting no shift gives 0.166, though the three came out in the measured order. From the stack with no layer, which wasn't the check's zero, they were 0.05 V off. The measured values were interpolated or scaled from other doses, and the other elements and quantities are unchecked at this one. No measured shift was compared for Pa. Measured with Ta alone, in other stacks: about +0.1 V from a cap of unknown dose (Sato et al., VLSI Symposium 2008).", "limits": "There is no silicon channel, gate metal or fixed charge, and the layer was put at the interface by hand. The potentials have no explicit long-range electrostatics. PET-MAD's energies favour large dipoles more than r²SCAN's do, so it probably exaggerates differences between layers. The slab's free faces can set its gap. The melt's height is fixed by an assumed volume for each oxide, which the added thickness mostly repeats.", "note": "This is one small glass. Its step scatters from glass to glass by 0.6 to 1.2 V, depending on the layer, so only the mean of many is a prediction. A state's shares are as the DFT code divides it among the atoms, and another division would give other shares.", "zero_of_the_shifts": "The blank only adds HfO₂ to HfO₂, which should shift nothing, yet its vacuum step lies 0.21 ± 0.05 V from that of the stack with no layer, for an unknown cause. So the zero of these shifts is unsure by about that much, and those from the blank were mostly more negative than the measured ones.", "threshold_shift_of_all_cells_V": {"mean": -0.216, "standard_error": 0.064, "cells": 125, "mean_from_the_stack_with_no_layer": -0.003}, "r2SCAN": {"vacuum_step_hafnia_less_silica_eV": -1.038, "slab_gap_eV": 2.99, "highest_filled_state_shares": {"O": 0.95, "Si": 0.0, "Hf": 0.05, "Ta": 0.0, "Pa": 0.0}, "lowest_empty_state_shares": {"O": 0.11, "Si": 0.0, "Hf": 0.01, "Ta": 0.0, "Pa": 0.88}, "threshold_shift_V": -0.575, "largest_force_left_eV_per_angstrom": 0.564, "dopants": {"Pa": {"effective_coordination_number": 4.33, "oxygen_bond_angstrom": 2.131, "share_of_its_oxygens_on_Si": 0.22, "share_of_its_oxygens_on_Hf": 0.67}, "Ta": {"effective_coordination_number": 5.01, "oxygen_bond_angstrom": 1.93, "share_of_its_oxygens_on_Si": 0.36, "share_of_its_oxygens_on_Hf": 0.73}}, "Si_O_Si_bridges": 43, "oxygens_on_one_Si": 10, "O_O_bonds": 0}, "structure_from_the_learned_potentials": {"cell_angstrom": [10.5, 10.5, 28.0], "elements": "O O O O O O Si O O O O Si O Si O O O O O O Si Si O O O Si O O Si Si O O Si O O O Si Si O O O Si O Si O Si O O O O O Si Si Si O O Si Si O Si O Si O Si O O O Si O O O Si O Hf Hf O O Hf O Hf Hf O O Hf O O Hf O O O O O Hf Hf Hf O O O O O O Hf O Hf O O O Hf O Hf O Hf Hf Hf O O Hf O O O O O O Hf O O O O O O O O Hf O O O Hf Hf O O Hf Hf O O O O O O O Ta O Ta Pa O O O Pa O", "tags": "01110010100100101010101110010100001011001011010001100111001001001101110112221122112222222111111122212222122211122111112121111222112112212122211111111111111111", "positions_angstrom": [[5.513, 0.102, 5.451], [9.455, 0.813, 9.729], [1.115, 4.994, 10.445], [6.471, 7.084, 10.144], [1.048, 9.253, 6.214], [4.401, 6.578, 8.339], [4.333, 3.156, 9.515], [0.268, 1.223, 5.41], [1.596, 1.685, 14.881], [9.171, 1.807, 7.396], [7.974, 6.078, 5.282], [7.435, 1.57, 13.158], [6.774, 4.021, 6.26], [9.333, 6.546, 8.023], [8.099, 0.634, 12.042], [2.059, 8.61, 8.528], [0.106, 10.063, 13.445], [5.366, 3.629, 8.341], [9.053, 6.409, 9.619], [2.837, 3.448, 8.901], [5.221, 7.628, 9.28], [8.251, 4.642, 6.06], [4.835, 3.984, 10.796], [0.7, 6.402, 12.853], [6.553, 2.719, 12.458], [6.03, 10.327, 8.465], [4.247, 4.987, 6.297], [6.769, 0.131, 9.882], [10.263, 1.562, 8.548], [2.532, 8.727, 10.066], [8.074, 7.434, 7.469], [4.642, 2.486, 6.042], [9.298, 1.867, 5.776], [9.106, 3.44, 5.338], [3.264, 1.231, 12.69], [2.879, 0.58, 5.95], [2.977, 1.141, 14.268], [3.719, 5.5, 13.33], [4.71, 0.629, 7.924], [7.489, 8.835, 5.355], [5.648, 2.03, 18.796], [4.408, 0.924, 6.334], [1.588, 7.666, 10.864], [2.879, 1.206, 11.12], [7.22, 0.104, 7.411], [6.013, 4.127, 11.891], [5.75, 8.758, 8.228], [9.016, 5.047, 7.449], [2.831, 7.26, 6.394], [1.746, 2.374, 10.998], [2.355, 10.228, 10.671], [1.318, 0.357, 6.33], [1.547, 7.996, 7.12], [1.493, 3.52, 9.86], [6.997, 10.499, 16.971], [2.675, 4.821, 14.396], [7.268, 7.373, 6.035], [4.265, 6.544, 6.717], [8.866, 9.078, 10.874], [5.257, 3.793, 6.729], [1.049, 0.831, 7.867], [7.821, 6.323, 10.702], [5.643, 7.14, 6.075], [7.098, 10.354, 5.799], [4.146, 1.658, 10.197], [4.099, 8.314, 10.247], [0.276, 7.023, 7.403], [8.286, 0.032, 10.538], [5.209, 4.883, 13.128], [0.222, 3.033, 9.03], [8.124, 0.929, 5.138], [1.559, 6.162, 11.495], [9.507, 7.076, 14.89], [0.476, 1.954, 22.432], [0.477, 7.209, 22.43], [5.729, 3.108, 22.853], [10.463, 7.652, 17.922], [2.673, 3.703, 16.306], [9.231, 8.359, 22.855], [9.228, 9.794, 21.326], [1.769, 8.753, 17.774], [8.918, 9.767, 15.386], [2.222, 8.357, 22.856], [7.476, 7.211, 22.435], [7.476, 0.705, 20.845], [3.976, 0.705, 20.843], [2.227, 4.544, 21.333], [5.727, 8.359, 22.862], [9.227, 5.917, 22.803], [3.987, 7.036, 13.81], [2.787, 2.361, 17.731], [5.781, 4.764, 19.206], [5.685, 8.81, 17.535], [9.159, 9.102, 17.253], [7.245, 0.913, 18.808], [9.216, 5.133, 19.121], [7.48, 3.431, 21.038], [3.977, 5.956, 20.848], [0.48, 5.948, 20.85], [7.589, 4.82, 14.251], [0.478, 3.422, 21.041], [3.976, 7.207, 22.434], [5.724, 0.667, 22.8], [2.226, 9.792, 21.325], [5.833, 9.977, 19.231], [0.477, 8.672, 21.032], [2.23, 5.915, 22.804], [5.728, 4.548, 21.329], [2.292, 7.072, 18.793], [3.868, 1.104, 18.731], [4.523, 0.21, 17.004], [5.726, 9.796, 21.331], [9.231, 4.546, 21.332], [7.328, 5.917, 18.626], [7.36, 8.275, 13.754], [6.636, 2.67, 16.196], [10.207, 0.783, 15.269], [1.856, 7.632, 15.518], [2.225, 3.104, 22.861], [9.403, 2.02, 16.637], [3.977, 3.43, 21.044], [5.498, 7.162, 18.63], [7.71, 5.178, 16.784], [3.964, 5.775, 18.731], [10.194, 4.251, 14.874], [9.226, 0.664, 22.799], [3.978, 8.679, 21.045], [0.476, 0.698, 20.847], [1.187, 5.05, 16.809], [8.878, 10.079, 18.969], [7.476, 5.958, 20.85], [3.296, 10.044, 14.563], [0.668, 5.908, 14.848], [9.227, 3.107, 22.858], [5.725, 5.917, 22.803], [7.585, 7.765, 17.395], [7.477, 1.961, 22.428], [0.644, 5.79, 18.685], [7.476, 8.679, 21.044], [2.226, 0.662, 22.797], [3.976, 1.957, 22.429], [8.526, 3.558, 15.664], [2.462, 10.034, 19.106], [2.248, 4.634, 19.254], [4.016, 4.926, 16.921], [5.517, 8.158, 15.585], [7.244, 4.858, 11.143], [3.038, 5.654, 11.888], [0.537, 10.041, 16.779], [3.588, 8.294, 15.149], [8.494, 6.812, 12.086], [5.755, 1.173, 15.799], [7.267, 6.644, 14.909], [3.652, 8.397, 17.091], [8.633, 2.025, 14.148], [6.369, 0.698, 14.092], [9.433, 8.533, 12.948], [4.08, 2.067, 15.1]]}, "structure_after_r2SCAN": {"cell_angstrom": [10.5, 10.5, 28.0], "elements": "O O O O O O Si O O O O Si O Si O O O O O O Si Si O O O Si O O Si Si O O Si O O O Si Si O O O Si O Si O Si O O O O O Si Si Si O O Si Si O Si O Si O Si O O O Si O O O Si O Hf Hf O O Hf O Hf Hf O O Hf O O Hf O O O O O Hf Hf Hf O O O O O O Hf O Hf O O O Hf O Hf O Hf Hf Hf O O Hf O O O O O O Hf O O O O O O O O Hf O O O Hf Hf O O Hf Hf O O O O O O O Ta O Ta Pa O O O Pa O", "tags": "01110010100100101010101110010100001011001011010001100111001001001101110112221122112222222111111122212222122211122111112121111222112112212122211111111111111111", "positions_angstrom": [[5.513, 0.102, 5.451], [9.47, 0.8, 9.718], [1.118, 5.02, 10.341], [6.462, 7.083, 10.139], [1.048, 9.253, 6.214], [4.401, 6.578, 8.339], [4.336, 3.151, 9.506], [0.268, 1.223, 5.41], [1.749, 1.782, 14.837], [9.171, 1.807, 7.396], [7.974, 6.078, 5.282], [7.558, 1.633, 13.149], [6.774, 4.021, 6.26], [9.333, 6.546, 8.023], [8.201, 0.638, 12.048], [2.059, 8.61, 8.528], [0.28, 10.411, 13.301], [5.366, 3.629, 8.341], [9.08, 6.475, 9.628], [2.837, 3.448, 8.901], [5.217, 7.634, 9.278], [8.251, 4.642, 6.06], [4.908, 3.93, 10.794], [0.796, 6.26, 12.76], [6.693, 2.754, 12.386], [6.03, 10.327, 8.465], [4.247, 4.987, 6.297], [6.774, 0.145, 9.886], [10.263, 1.562, 8.548], [2.545, 8.749, 10.058], [8.074, 7.434, 7.469], [4.642, 2.486, 6.042], [9.298, 1.867, 5.776], [9.106, 3.44, 5.338], [3.33, 1.296, 12.623], [2.879, 0.58, 5.95], [3.114, 1.197, 14.205], [3.851, 5.571, 13.121], [4.71, 0.629, 7.924], [7.489, 8.835, 5.355], [6.035, 2.046, 17.865], [4.408, 0.924, 6.334], [1.623, 7.684, 10.86], [2.878, 1.228, 11.085], [7.22, 0.104, 7.411], [6.151, 4.138, 11.788], [5.75, 8.758, 8.228], [9.016, 5.047, 7.449], [2.831, 7.26, 6.394], [1.742, 2.394, 10.979], [2.351, 10.252, 10.644], [1.318, 0.357, 6.33], [1.547, 7.996, 7.12], [1.487, 3.526, 9.831], [7.256, 10.536, 16.665], [2.881, 4.869, 14.219], [7.268, 7.373, 6.035], [4.265, 6.544, 6.717], [8.858, 9.092, 10.892], [5.257, 3.793, 6.729], [1.049, 0.831, 7.867], [7.844, 6.374, 10.704], [5.643, 7.14, 6.075], [7.098, 10.354, 5.799], [4.143, 1.65, 10.153], [4.112, 8.348, 10.238], [0.276, 7.023, 7.403], [8.292, 0.041, 10.518], [5.414, 5.057, 12.975], [0.209, 3.032, 9.017], [8.124, 0.929, 5.138], [1.626, 6.146, 11.392], [9.6, 7.166, 14.7], [0.768, 2.145, 22.118], [0.769, 7.4, 22.117], [6.021, 3.298, 22.54], [10.7, 7.729, 17.587], [2.987, 3.851, 16.148], [9.522, 8.549, 22.541], [9.519, 9.984, 21.013], [2.005, 8.865, 17.493], [9.194, 9.873, 15.082], [2.513, 8.547, 22.543], [7.768, 7.401, 22.122], [7.768, 0.895, 20.532], [4.268, 0.895, 20.53], [2.519, 4.734, 21.02], [6.019, 8.549, 22.549], [9.519, 6.107, 22.49], [4.047, 7.13, 13.531], [3.13, 2.473, 17.553], [6.019, 4.928, 18.898], [5.939, 8.916, 17.277], [9.374, 9.118, 16.955], [7.742, 1.066, 18.39], [9.47, 5.252, 18.82], [7.772, 3.622, 20.725], [4.268, 6.146, 20.535], [0.772, 6.138, 20.537], [7.884, 4.797, 13.96], [0.77, 3.612, 20.728], [4.268, 7.397, 22.121], [6.016, 0.857, 22.487], [2.517, 9.982, 21.012], [6.098, 10.199, 18.925], [0.768, 8.862, 20.718], [2.521, 6.105, 22.491], [6.02, 4.738, 21.016], [2.457, 7.275, 18.646], [4.195, 1.143, 18.451], [4.678, 0.154, 16.717], [6.018, 9.986, 21.017], [9.522, 4.736, 21.019], [7.559, 6.088, 18.358], [7.552, 8.523, 13.728], [6.658, 3.029, 15.64], [10.38, 0.988, 15.154], [2.021, 7.711, 15.352], [2.516, 3.294, 22.548], [9.17, 2.005, 16.743], [4.269, 3.62, 20.731], [5.785, 7.368, 18.507], [7.882, 5.359, 16.494], [4.204, 6.066, 18.44], [10.368, 4.246, 14.914], [9.517, 0.855, 22.485], [4.269, 8.869, 20.732], [0.768, 0.888, 20.533], [1.478, 5.175, 16.595], [9.16, 10.11, 18.675], [7.767, 6.148, 20.537], [3.403, 10.093, 14.466], [0.758, 5.965, 14.731], [9.519, 3.297, 22.545], [6.017, 6.107, 22.49], [7.804, 7.892, 17.21], [7.769, 2.151, 22.114], [0.894, 5.917, 18.427], [7.768, 8.869, 20.73], [2.517, 0.852, 22.484], [4.268, 2.147, 22.116], [8.602, 3.678, 15.606], [2.741, 10.166, 18.792], [2.558, 4.82, 18.95], [4.307, 5.124, 16.672], [5.675, 8.007, 15.368], [7.351, 4.841, 10.982], [3.14, 5.644, 11.688], [0.701, 10.208, 16.587], [3.779, 8.323, 14.95], [8.329, 6.868, 12.156], [5.922, 1.388, 15.753], [7.393, 6.615, 14.392], [3.892, 8.317, 16.91], [8.811, 2.096, 14.076], [6.512, 0.765, 14.06], [9.476, 8.921, 13.014], [4.216, 2.158, 14.978]]}, "run_times": ["melt and quench of 2 cells with the learned potential PET-MAD, 64 runs (158 atoms): 1,996 to 6,061 s each on 4 vCPUs (AMD EPYC, Intel Xeon).", "r²SCAN relaxation, 128 runs (158 atoms): 222 to 3,724 s each on 16 vCPUs (AMD EPYC, Intel Xeon).", "HSE06 single point, 4 runs (158 atoms): 370 to 707 s each on 16 vCPUs (AMD EPYC, Intel Xeon)."]}